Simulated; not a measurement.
{"material": "amorphous SiO₂/largely crystalline HfO₂ with an oxide layer of 50% Sc and 50% Sr", "family": "dipole layers between amorphous silica and largely crystalline hafnia", "design": {"dopant": "Sr", "codopant": "Sc", "share": 50}, "added_cations_1e14_per_cm2": {"Sc": 3.63, "Sr": 3.63}, "method": "Learned potentials made this structure. NEP89 quenched the two films, and PET-MAD relaxed them, and then, with every mass set to 25 u, melted the middle of the stack at 5000 K, held it at 3200 K for 4.5 ps, cooled it to 1400 K in 9 ps and then to 100 K, and relaxed it. r²SCAN at 500 eV (PAW, Γ point, dipole correction) then relaxed it for up to 12 steps, towards 0.12 eV/Å. Atoms tagged 0 stayed where the potentials put them, and those tagged 2 moved as one body. The undoped stacks' and crystalline oxides' values were calculated beforehand in the DFT code, with the same PAW files. A threshold shift is the vacuum step of a blank, which is the same stack with a layer of HfO₂, less this stack's.", "check_against_measurements": "This method missed its check: for six elements, differences between mean shifts were 0.32 V off, where 0.25 was allowed and predicting no change gives 0.44. That supports a large change's direction, and not its size. The other quantities are unchecked. Measured with Sc alone, in other stacks: −0.05 V for a whole film of its oxide, with fixed charge taken out (Adachi et al., ECS Transactions 11(4), 157, 2007). Measured with Sr alone, in other stacks: the most negative of five caps of unknown dose (Kirsch et al., Applied Physics Letters, 2008), whose shifts were 0.25 to 0.6 V in size (Sivasubramani et al., VLSI Symposium 2007).", "limits": "There is no silicon channel, gate metal or fixed charge, and the layer was put at the interface by hand. The potentials have no explicit long-range electrostatics. PET-MAD's energies favour large dipoles more than r²SCAN's do, so it probably exaggerates differences between layers. The slab's free faces can set its gap. The melt's height is fixed by an assumed volume for each oxide, which the added thickness mostly repeats.", "note": "This is one small glass. Its step scatters from glass to glass by 0.6 to 1.2 V, depending on the layer, so only the mean of many is a prediction. A state's shares are as the DFT code divides it among the atoms, and another division would give other shares.", "zero_of_the_shifts": "The blank only adds HfO₂ to HfO₂, which should shift nothing, yet its vacuum step lies 0.26 ± 0.05 V from that of the stack with no layer, for an unknown cause. So the zero of these shifts is unsure by about that much, and those from the blank were mostly more negative than the measured ones.", "threshold_shift_of_all_cells_V": {"mean": -0.715, "standard_error": 0.079, "cells": 128, "mean_from_the_stack_with_no_layer": -0.45}, "r2SCAN": {"vacuum_step_hafnia_less_silica_eV": -0.573, "slab_gap_eV": 4.258, "highest_filled_state_shares": {"O": 0.94, "Si": 0.02, "Hf": 0.02, "Sr": 0.01, "Sc": 0.01}, "lowest_empty_state_shares": {"O": 0.4, "Si": 0.0, "Hf": 0.6, "Sr": 0.0, "Sc": 0.0}, "threshold_shift_V": -1.067, "largest_force_left_eV_per_angstrom": 0.087, "dopants": {"Sc": {"effective_coordination_number": 4.77, "oxygen_bond_angstrom": 2.085, "share_of_its_oxygens_on_Si": 0.19, "share_of_its_oxygens_on_Hf": 0.69}, "Sr": {"effective_coordination_number": 4.81, "oxygen_bond_angstrom": 2.488, "share_of_its_oxygens_on_Si": 0.59, "share_of_its_oxygens_on_Hf": 0.35}}, "Si_O_Si_bridges": 44, "oxygens_on_one_Si": 7, "O_O_bonds": 0}, "HSE06_on_that_structure": {"vacuum_step_hafnia_less_silica_eV": -0.674, "slab_gap_eV": 5.276}, "structure_from_the_learned_potentials": {"cell_angstrom": [10.5, 10.5, 29.0], "elements": "O O Si O Si O Si O O O O Si O Si O O Si O O O O O O Si O O O O Si O O O Si Si Si O O Si O O Si O Si O O Si Si O O Si O Si Si O Si Si O O O O O O O O O O O Si O O Si Si O O Hf Hf O O O Hf Hf O O O O Hf Hf O Hf O Hf Hf O O O O O O O Hf Hf O O O O O O O O O Hf Hf O O O Hf Hf O O Hf O Hf O O O O Hf O Hf Hf O Hf Hf O O O O O Hf O Hf O O O O O O O Sr Sr O O O Sc O Sc O O Sr Sc Sr Sc", "tags": "000011001110110101010000001100001000010110110011101011110100011001001010111221221112122122212111212211112111122112121222212221112221122212121221111111111111111111", "positions_angstrom": [[2.664, 7.051, 7.573], [5.564, 3.476, 8.044], [6.219, 0.589, 7.074], [2.446, 10.055, 8.984], [4.183, 3.003, 12.098], [8.208, 10.057, 9.958], [6.163, 3.412, 6.543], [1.375, 8.033, 5.54], [8.906, 9.13, 12.201], [6.482, 6.142, 9.906], [2.762, 7.77, 12.343], [8.824, 4.387, 7.362], [4.98, 3.616, 13.346], [5.661, 0.409, 12.2], [7.292, 1.156, 8.186], [1.156, 3.149, 10.099], [5.41, 6.345, 6.05], [4.076, 7.049, 10.068], [6.736, 7.254, 5.741], [0.328, 9.898, 10.499], [0.376, 8.959, 7.791], [8.032, 5.595, 8.041], [9.531, 3.603, 8.602], [0.558, 3.048, 8.624], [3.46, 4.846, 8.622], [6.916, 9.828, 6.339], [4.371, 1.374, 12.409], [5.885, 0.465, 10.568], [0.179, 8.973, 6.193], [4.008, 6.889, 5.356], [3.392, 2.081, 8.644], [5.607, 4.732, 5.726], [1.431, 4.098, 11.429], [7.649, 8.38, 6.532], [3.836, 6.4, 8.5], [9.908, 4.815, 6.221], [5.872, 1.86, 6.077], [10.236, 10.135, 12.006], [5.21, 6.528, 7.649], [1.545, 7.745, 9.879], [8.27, 2.038, 12.213], [7.77, 8.082, 8.142], [5.652, 6.982, 11.015], [8.739, 7.351, 10.248], [9.162, 8.438, 5.894], [3.307, 0.58, 8.022], [7.754, 6.754, 9.08], [0.652, 9.936, 13.288], [2.138, 5.488, 10.953], [0.934, 4.253, 6.115], [9.68, 1.184, 12.122], [4.21, 3.451, 8.908], [7.284, 0.878, 9.796], [5.565, 9.707, 13.262], [1.111, 9.179, 9.258], [8.087, 8.722, 10.862], [0.987, 2.714, 5.494], [4.56, 3.405, 10.538], [1.383, 4.032, 7.645], [1.86, 5.415, 5.482], [4.829, 0.07, 7.77], [0.223, 4.261, 12.39], [7.835, 2.166, 10.631], [2.594, 0.757, 6.567], [7.766, 3.491, 6.562], [6.488, 8.396, 11.028], [0.278, 0.039, 5.686], [2.464, 6.873, 5.953], [5.453, 6.435, 12.463], [0.528, 1.597, 7.875], [2.469, 7.054, 11.009], [1.073, 1.298, 6.346], [6.84, 5.526, 18.648], [2.054, 1.876, 17.814], [8.71, 5.238, 19.424], [2.368, 8.728, 23.223], [0.898, 8.732, 21.83], [7.434, 1.682, 17.886], [8.868, 8.74, 21.623], [2.37, 1.727, 23.223], [8.816, 8.805, 19.461], [10.073, 10.462, 19.996], [7.607, 3.403, 19.655], [1.222, 10.48, 23.644], [2.273, 3.423, 19.759], [2.369, 5.225, 23.221], [10.286, 3.478, 22.108], [4.829, 3.462, 19.952], [7.623, 5.23, 23.207], [3.667, 6.977, 23.593], [5.032, 6.979, 22.118], [3.412, 1.767, 19.434], [3.666, 10.478, 23.598], [7.388, 8.067, 18.186], [9.801, 9.071, 17.739], [2.324, 0.052, 19.577], [8.869, 1.729, 21.625], [6.206, 0.044, 16.06], [0.901, 5.227, 21.824], [5.03, 10.479, 22.12], [3.486, 5.0, 19.463], [8.542, 8.588, 15.085], [1.906, 8.356, 18.491], [9.436, 5.659, 17.665], [3.615, 8.733, 21.637], [8.376, 3.211, 13.254], [9.651, 7.004, 20.028], [4.613, 4.899, 17.788], [4.871, 8.858, 17.984], [6.144, 8.73, 21.824], [5.033, 3.478, 22.117], [0.779, 3.421, 18.054], [10.083, 3.574, 19.762], [6.146, 1.727, 21.831], [6.796, 3.424, 16.189], [10.288, 6.979, 22.106], [0.875, 10.465, 18.096], [8.919, 6.982, 23.576], [6.476, 10.477, 23.642], [7.621, 8.73, 23.209], [8.872, 5.231, 21.622], [5.606, 6.859, 17.563], [1.222, 3.479, 23.644], [8.918, 10.482, 23.586], [3.618, 1.726, 21.637], [9.035, 0.764, 15.097], [3.569, 8.879, 19.524], [1.856, 5.274, 18.082], [7.624, 1.728, 23.213], [10.284, 10.482, 22.11], [3.666, 3.474, 23.593], [6.081, 0.042, 18.106], [8.675, 1.64, 19.529], [6.146, 5.23, 21.823], [6.477, 3.482, 23.638], [1.225, 6.976, 23.639], [4.326, 6.926, 19.8], [8.917, 3.48, 23.578], [1.812, 7.012, 17.051], [3.618, 5.225, 21.637], [6.198, 3.549, 18.182], [0.9, 1.73, 21.828], [6.478, 6.981, 23.637], [4.857, 1.754, 17.918], [6.673, 6.669, 15.957], [0.381, 7.443, 15.797], [10.388, 3.368, 16.23], [9.99, 1.586, 17.99], [0.391, 2.537, 13.938], [4.866, 2.001, 15.325], [2.57, 3.224, 12.28], [1.375, 10.168, 16.24], [7.088, 1.024, 12.839], [8.71, 7.343, 16.653], [7.505, 10.41, 19.604], [7.422, 10.082, 14.574], [3.655, 7.06, 16.392], [4.821, 0.047, 19.947], [4.248, 7.867, 14.117], [8.666, 2.269, 16.315], [6.85, 4.924, 14.059], [10.473, 9.387, 15.119]]}, "structure_after_r2SCAN": {"cell_angstrom": [10.5, 10.5, 29.0], "elements": "O O Si O Si O Si O O O O Si O Si O O Si O O O O O O Si O O O O Si O O O Si Si Si O O Si O O Si O Si O O Si Si O O Si O Si Si O Si Si O O O O O O O O O O O Si O O Si Si O O Hf Hf O O O Hf Hf O O O O Hf Hf O Hf O Hf Hf O O O O O O O Hf Hf O O O O O O O O O Hf Hf O O O Hf Hf O O Hf O Hf O O O O Hf O Hf Hf O Hf Hf O O O O O Hf O Hf O O O O O O O Sr Sr O O O Sc O Sc O O Sr Sc Sr Sc", "tags": "000011001110110101010000001100001000010110110011101011110100011001001010111221221112122122212111212211112111122112121222212221112221122212121221111111111111111111", "positions_angstrom": [[2.664, 7.051, 7.573], [5.564, 3.476, 8.044], [6.219, 0.589, 7.074], [2.446, 10.055, 8.984], [4.114, 3.05, 12.039], [8.15, 10.108, 9.967], [6.163, 3.412, 6.543], [1.375, 8.033, 5.54], [8.878, 9.158, 12.151], [6.453, 6.139, 9.883], [2.668, 7.791, 12.322], [8.824, 4.387, 7.362], [4.94, 3.674, 13.237], [5.519, 0.43, 12.055], [7.292, 1.156, 8.186], [1.171, 3.134, 10.085], [5.41, 6.345, 6.05], [4.04, 7.07, 10.046], [6.736, 7.254, 5.741], [0.272, 9.949, 10.412], [0.376, 8.959, 7.791], [8.032, 5.595, 8.041], [9.531, 3.603, 8.602], [0.558, 3.048, 8.624], [3.46, 4.846, 8.622], [6.916, 9.828, 6.339], [4.262, 1.416, 12.324], [5.773, 0.505, 10.439], [0.179, 8.973, 6.193], [4.008, 6.889, 5.356], [3.392, 2.081, 8.644], [5.607, 4.732, 5.726], [1.361, 4.111, 11.405], [7.649, 8.38, 6.532], [3.836, 6.4, 8.5], [9.908, 4.815, 6.221], [5.872, 1.86, 6.077], [10.167, 10.2, 11.903], [5.21, 6.528, 7.649], [1.497, 7.758, 9.859], [8.155, 2.051, 12.186], [7.77, 8.082, 8.142], [5.606, 7.008, 10.956], [8.714, 7.357, 10.248], [9.162, 8.438, 5.894], [3.307, 0.58, 8.022], [7.738, 6.752, 9.078], [0.609, 10.078, 13.165], [2.07, 5.5, 10.925], [0.934, 4.253, 6.115], [9.556, 1.221, 11.984], [4.21, 3.451, 8.908], [7.224, 0.922, 9.784], [5.42, 9.678, 13.029], [1.101, 9.197, 9.241], [8.049, 8.742, 10.823], [0.987, 2.714, 5.494], [4.545, 3.44, 10.513], [1.383, 4.032, 7.645], [1.86, 5.415, 5.482], [4.829, 0.07, 7.77], [0.111, 4.218, 12.312], [7.705, 2.245, 10.61], [2.594, 0.757, 6.567], [7.766, 3.491, 6.562], [6.452, 8.412, 10.934], [0.278, 0.039, 5.686], [2.464, 6.873, 5.953], [5.375, 6.465, 12.392], [0.528, 1.597, 7.875], [2.404, 7.062, 10.996], [1.073, 1.298, 6.346], [6.552, 5.524, 18.336], [1.764, 1.882, 17.45], [8.416, 5.236, 19.088], [2.03, 8.747, 22.853], [0.56, 8.75, 21.459], [7.153, 1.696, 17.526], [8.53, 8.758, 21.252], [2.032, 1.745, 22.852], [8.531, 8.81, 19.103], [9.778, 10.474, 19.625], [7.305, 3.399, 19.333], [0.884, 10.498, 23.273], [1.961, 3.432, 19.394], [2.031, 5.243, 22.85], [9.948, 3.496, 21.737], [4.509, 3.476, 19.597], [7.284, 5.249, 22.837], [3.329, 6.996, 23.223], [4.694, 6.998, 21.747], [3.114, 1.788, 19.07], [3.328, 10.496, 23.228], [7.114, 8.027, 17.891], [9.506, 9.072, 17.364], [2.035, 0.072, 19.226], [8.531, 1.748, 21.255], [5.94, 0.023, 15.763], [0.563, 5.246, 21.454], [4.692, 10.497, 21.75], [3.173, 5.015, 19.1], [8.267, 8.489, 14.775], [1.59, 8.347, 18.209], [9.143, 5.59, 17.315], [3.276, 8.751, 21.267], [8.29, 3.123, 13.333], [9.374, 7.011, 19.653], [4.326, 4.898, 17.449], [4.601, 8.878, 17.648], [5.806, 8.749, 21.454], [4.695, 3.497, 21.746], [0.485, 3.436, 17.729], [9.774, 3.582, 19.423], [5.808, 1.746, 21.46], [6.577, 3.483, 15.901], [9.949, 6.998, 21.736], [0.587, 10.491, 17.776], [8.581, 7.001, 23.205], [6.138, 10.496, 23.272], [7.283, 8.749, 22.838], [8.534, 5.25, 21.252], [5.304, 6.865, 17.309], [0.884, 3.498, 23.274], [8.579, 10.5, 23.215], [3.28, 1.744, 21.266], [8.84, 0.66, 14.873], [3.269, 8.891, 19.164], [1.558, 5.285, 17.735], [7.286, 1.746, 22.843], [9.946, 10.5, 21.74], [3.328, 3.493, 23.222], [5.79, 0.072, 17.797], [8.382, 1.651, 19.159], [5.808, 5.249, 21.452], [6.139, 3.501, 23.268], [0.886, 6.995, 23.268], [4.048, 6.936, 19.437], [8.579, 3.499, 23.208], [1.488, 7.03, 16.745], [3.28, 5.244, 21.266], [5.917, 3.564, 17.869], [0.562, 1.749, 21.458], [6.14, 7.0, 23.266], [4.578, 1.784, 17.568], [6.319, 6.72, 15.663], [0.071, 7.396, 15.461], [10.156, 3.362, 15.887], [9.712, 1.614, 17.638], [0.37, 2.4, 13.815], [4.709, 2.038, 15.065], [2.512, 3.273, 12.265], [1.164, 10.085, 15.969], [6.938, 1.034, 12.717], [8.427, 7.314, 16.358], [7.218, 10.414, 19.251], [7.21, 10.03, 14.346], [3.344, 7.06, 16.177], [4.514, 0.077, 19.585], [4.206, 7.866, 14.065], [8.415, 2.308, 15.922], [6.801, 5.0, 13.901], [10.211, 9.351, 14.88]]}, "run_times": ["melt and quench of 2 cells with the learned potential PET-MAD, 64 runs (162 atoms): 1,805 to 4,701 s each on 4 vCPUs (AMD EPYC, Intel Xeon).", "r²SCAN relaxation, 128 runs (162 atoms): 118 to 1,779 s each on 16 vCPUs (AMD EPYC, Intel Xeon).", "HSE06 single point, 4 runs (162 atoms): 430 to 992 s each on 16 vCPUs (AMD EPYC, Intel Xeon)."]}